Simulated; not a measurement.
{"formula": "PtInGa4", "space_group": "P2_1/m", "property": "Bader charges", "method": {"name": "r²SCAN, with Bader's analysis of the density", "program": "our DFT code", "known_error": "In our tests on over 100 crystals, our DFT code's and VASP's mean charges of an element differed by 0.01 e in the median, and by about 0.3 e at most, in perchlorates, where our DFT code's match a calculation with all the electrons."}, "notes": ["Sites are numbered by element in the order of the structure's list, and are given only where an element's atoms differ by 0.05 e or more.", "A Bader charge is not an oxidation state: in a salt it's usually smaller, and in an alloy it also counts how the atoms share the space.", "Our own script averages the atoms' charges, and gives any maximum of the density on a bond between two like atoms of a non-metal or metalloid to those atoms.", "Electrons between the atoms, as in an electride, count as an atom's unless the density has a maximum there.", "The values leave out spin–orbit coupling."], "structure": {"cell": {"a": 3.945, "b": 7.931, "c": 7.152, "beta": 97.81}, "sites": [["Pt", "2e", 0.2871, 0.25, 0.5166], ["In", "2e", 0.7036, 0.25, 0.2346], ["Ga", "2a", 0, 0, 0], ["Ga", "2e", 0.3608, 0.25, 0.8698], ["Ga", "4f", 0.2003, 0.5519, 0.3658]], "relaxed_in": "r²SCAN", "starting_structure": "a calculated one from the Alexandria database"}, "values": {"mean_charges_e": {"Pt": -1.37, "In": 0.51, "Ga": 0.22}, "charges_of_unlike_sites_e": {"Ga1": -0.17, "Ga2": 0.2, "Ga3": 0.42}, "mean_basin_volumes_Å3": {"Pt": 22.4, "In": 20.3, "Ga": 17.0}}, "ground_state": {"method": "r²SCAN", "program": "our DFT code", "energy_above_hull_meV_per_atom": 76, "magnetic_order": "none"}, "run_times": {"this_property": ["Our DFT code, r²SCAN single point with Bader charges (12 atoms, 420 k-points): 17 s on 16 vCPUs (AMD EPYC)."]}}